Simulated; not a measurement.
{"formula": "Sr2YPt4Ga3", "space_group": "P-4m2", "property": "relaxed structure and formation energy", "method": {"name": "r²SCAN", "program": "our DFT code", "known_error": "On alloys and other crystals with few anions or none in our tests, it missed measured formation enthalpies by 0.05 eV per atom and volumes by 1.5% on average. Its competing phases and elements may have used any of our builds. Put on one zero, their energies agreed within 0.13 meV per atom in nine of ten, but about one magnetic run in fifty ended in another state."}, "notes": ["A learned potential took the relaxation's first steps, and DFT finished it. No distortion of lower symmetry was looked for, except any that an order of spins or orbitals brings, so the crystal may be unstable against one.", "The values with spin–orbit coupling rest on a further run, with no atom moved. All the others leave it out. In our tests on six compounds, our DFT code and VASP differed by 0.01 eV per atom on average in the coupling's effect on the formation energy.", "The hull is built from a list of measured and predicted phases of these elements, in the same method. Most of those were relaxed by a learned potential and then loosely by DFT, which in a few left the potential's cell as it was.", "In our tests the cohesive energies of 22 transition metals missed by 0.4 eV per atom on average, and a compound carries its elements' errors in proportion.", "The states at the Fermi level are averaged over about 0.1 eV.", "A label such as Pt1 counts that element's sites, in the structure's order.", "Our list of phases has no other structure of this formula, so none was compared."], "values": {"formation_energy_eV_per_atom": -0.967, "energy_above_hull_meV_per_atom": 55, "cohesive_energy_eV_per_atom": 4.86, "band_gap_eV": 0.0, "states_at_fermi_level_per_eV_per_atom": 0.55, "unenhanced_sommerfeld_coefficient_mJ_per_K2_per_mol_of_atoms": 1.29, "density_g_per_cm3": 9.8, "volume_Å3_per_atom": 21.24, "magnetic_order": "none", "formation_energy_with_spin_orbit_eV_per_atom": -0.938, "band_gap_with_spin_orbit_eV": 0.0, "states_at_fermi_level_with_spin_orbit_per_eV_per_atom": 0.56, "dimensions_of_bonding": 3, "is_polar": false, "nearest_neighbours_Å": {"Pt–Ga": 2.54, "Y–Pt": 2.78, "Sr–Ga": 3.33}, "neighbours": {"Sr": "7 Ga (4 at 3.33, 2 at 3.73 and 1 at 3.83 Å), 8 Pt (4 at 3.34 and 4 at 3.36 Å) and 2 Y at 3.73 Å", "Y": "4 Pt at 2.78 Å, 4 Ga at 3.09 Å and 4 Sr at 3.73 Å [distorted cuboctahedron]", "Pt1 and Pt2": "4 Ga at 2.54 Å, 4 Pt at 3.09 Å and 4 Sr at 3.34 Å [distorted cuboctahedron]", "Pt3": "3 Ga (1 at 2.54 and 2 at 2.78 Å), 2 Y at 2.78 Å and 4 Sr at 3.36 Å", "Ga1": "4 Pt at 2.78 Å, 4 Y at 3.09 Å and 4 Sr at 3.73 Å [distorted cuboctahedron]", "Ga2": "5 Pt at 2.54 Å and 4 Sr at 3.33 Å"}, "lowest_mixture_of_other_formulas": [{"formula": "SrPt2Ga2", "space_group": "P4/nmm", "share_of_atoms": 0.36, "formation_energy_eV_per_atom": -0.935, "structure_is_from": "Alexandria"}, {"formula": "Sr2Pt2Ga", "space_group": "C2/c", "share_of_atoms": 0.32, "formation_energy_eV_per_atom": -0.946, "structure_is_by_analogy": true}, {"formula": "YPtGa", "space_group": "Pnma", "share_of_atoms": 0.228, "formation_energy_eV_per_atom": -1.203, "structure_is_from": "the Materials Project"}, {"formula": "Y6Pt13Ga4", "space_group": "Im-3m", "share_of_atoms": 0.092, "formation_energy_eV_per_atom": -1.173}], "energy_above_that_mixture_meV_per_atom": 55}, "structure": {"cell": {"a": 4.371, "c": 11.115}, "sites": [["Sr", "2g", 0, 0.5, 0.2723], ["Y", "1a", 0, 0, 0], ["Pt", "1c", 0.5, 0.5, 0.5], ["Pt", "1d", 0, 0, 0.5], ["Pt", "2g", 0, 0.5, 0.8455], ["Ga", "1b", 0.5, 0.5, 0], ["Ga", "2g", 0, 0.5, 0.6168]], "relaxed_in": "r²SCAN", "before_relaxation": {"source": "a calculated one from the Alexandria database", "space_group": "P-4m2", "cell": {"a": 4.421, "c": 11.155}, "sites": [["Sr", "2g", 0, 0.5, 0.2731], ["Y", "1a", 0, 0, 0], ["Pt", "1c", 0.5, 0.5, 0.5], ["Pt", "1d", 0, 0, 0.5], ["Pt", "2g", 0, 0.5, 0.8458], ["Ga", "1b", 0.5, 0.5, 0], ["Ga", "2g", 0, 0.5, 0.6164]]}}, "notes_on_the_results": {"notes": ["The formation energy is relative to fcc Sr (ferromagnetic in r²SCAN, unlike the real metal; the moments lower that metal by about 8 meV per Sr atom), hcp Y (ferromagnetic in r²SCAN, unlike the real metal; the moments lower that metal by about 40 meV per Y atom), fcc Pt and α-Ga.", "No lower state came from starting with parallel or opposed spins."]}, "run_times": {"relaxation_and_ground_state": ["The learned potential PET-MAD, first guess at the structure, which DFT may not use (10 atoms): 15 s on 4 vCPUs (AMD EPYC).", "Our DFT code, r²SCAN single point, 8 runs: from 15 s (10 atoms, 75 k-points, spin-polarised) to 54 s (20 atoms, 72 k-points, spin-polarised, light settings) on 4 vCPUs (AMD EPYC), summing to 3.4 min.", "Our DFT code, r²SCAN single point, 2 runs (20 atoms, 72 k-points, spin-polarised, light settings): 21 to 23 s each on 16 vCPUs (AMD EPYC).", "Our DFT code, r²SCAN relaxation, 2 runs (10 atoms, 4 steps): 10 s (196 k-points) and 19 s (384 k-points) on 16 vCPUs (AMD EPYC).", "Our DFT code, r²SCAN single point with band energies (10 atoms, 200 k-points, bands at 121 k-points): 18 s on 16 vCPUs (AMD EPYC).", "Our DFT code, r²SCAN single point with density of states (10 atoms, 147 k-points, 1,176-point k-mesh for the density of states): 11 s on 16 vCPUs (AMD EPYC).", "Our DFT code, r²SCAN+SOC single point with density of states (10 atoms, 147 k-points, 1,176-point k-mesh for the density of states): 42 s on 16 vCPUs (AMD EPYC).", "Together these used 53 vCPU-minutes."]}}